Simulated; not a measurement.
{"formula": "Ba3TiNb2O9", "space_group": "P-3m1", "property": "magnetic moments under pressure", "method": {"name": "r²SCAN+U (U = 1.4 eV on Ti), from cells of slightly less and more volume with the shape and atoms relaxed, at 0 K", "program": "dft", "known_error": "In our tests of r²SCAN on three strongly magnetic metals, the net moment's fall with pressure was within 12% of the measured one in two of them, but three times too small in YFe₂, and in 29 crystals whose d ln m/d ln V was 1 or more, another meta-GGA found no magnetic order in half, and typically differed by a factor of two in the rest."}, "notes": ["Those differ slightly, which adds to the error of any difference between the runs, and can by itself fail a check.", "The remaining notes are on the crystal's structure and ground state.", "r²SCAN+U can choose the wrong magnetic order, or give one to a crystal that really has none."], "caution": "Some of these results are doubtful; see the notes after them.", "values": {"log_moment_slope_with_log_volume": null, "hydrostatic_bulk_modulus_GPa": null}, "structure": {"cell": {"a": 5.754, "c": 7.051}, "sites": [["Ba", "1a", 0, 0, 0], ["Ba", "2d", "1/3", "2/3", 0.3358], ["Ti", "1b", 0, 0, 0.5], ["Nb", "2d", "1/3", "2/3", 0.8284], ["O", "3e", 0.5, 0, 0], ["O", "6i", 0.1664, 0.8336, 0.6663]], "relaxed_in": "r²SCAN+U (U = 1.4 eV on Ti)", "starting_structure": "a calculated one from the Alexandria database"}, "ground_state": {"method": "r²SCAN+U", "program": "dft", "energy_above_hull_meV_per_atom": 0, "magnetic_order": "antiferromagnetic", "kind_of_order_is_decided_in_this_method": false}, "notes_on_the_results": {"notes": ["Under pressure the cell's shape doesn't follow smoothly, so the numbers that follow may be far off, and don't count as results. With 2% less and more volume (steps of 0.02 in ln V), and the shape and atoms relaxed, in the same magnetic order, the pressure changes by +4.82 and −2.72 GPa, which is a bulk modulus of 188 GPa. Each 1% of volume changes a by 0.44% and c by 0.11%. The integral of the spin density's size, which is 0.05 μB per atom, changes by −48.47% when squeezed and by +60.68% when stretched, so d ln m/d ln V is 27.29.", "Its elastic constants didn't settle whether the structure is mechanically stable, and these results are for it with its symmetry kept.", "The remaining notes are on the crystal's structure and ground state.", "The magnetic order is undecided, since the lowest states are too close to rank with confidence.", "The ground state's Fermi level lies about 0.8 eV above a gap of about 2.7 eV, with 4 electrons between them for every 30 atoms.", "The crystal comes out as a metal with its U, which suits insulators: a U favours moments, and an order of charges or orbitals that would open a gap can be missed."]}, "run_times": {"this_property": ["r²SCAN+U relaxation in a fixed cell, 10 runs (30 atoms, 224 k-points, spin-polarised): from 2.0 min (4 steps) to 6.8 min (8 steps) on 16 vCPUs (AMD EPYC), summing to 43 min.", "r²SCAN+U relaxation in a fixed cell (30 atoms, 224 k-points, spin-polarised, 8 steps): 16 min on 16 vCPUs (AMD EPYC).", "Together these used 16 vCPU-hours."]}}